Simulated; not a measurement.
{"property": "energy of a planar fault", "host": "SiC", "host_structure": "zinc-blende", "fault": "intrinsic stacking fault on (1 1 1)", "condition": "10×10²⁰ free holes per cm³", "series": ["The intrinsic stacking fault on (1 1 1) in zinc-blende SiC, by free carriers"], "definition": "The energy is the excess over the perfect crystal, for each unit of the fault's area. A negative energy means that the faulted crystal lies below the perfect one. The carriers have a uniform background of opposite charge in place of dopants, in the neutral crystal's lattice. The smearing weakens their binding, and a deep level can draw only on the carriers of this short cell.", "method": "r²SCAN, with plane waves and PAW, in a periodic cell of 40 atoms with no vacuum, and one fault in its 50 Å. The stacking defines the structure, so none was searched for. The atoms and the cell relaxed along the normal, keeping the threefold symmetry. The plane waves faded out smoothly about a cutoff of 390 eV, with Gaussian smearing of 0.1 eV, and energies are taken to zero width. It was relaxed on 17×17×1 k-points, and its energy is on 33×33×2. The DFT code's search for lower electronic states ran on each final structure, and included magnetic ones. HSE06, PBEsol and LDA repeated it as single points on r²SCAN's structures, at 390, 390 and 390 eV. The structures were scaled by 1.000 for PBEsol and 0.994 for LDA, which brings the pure host to that functional's own volume. HSE06 took the coarser mesh, and its energies add r²SCAN's change from that to the finer one. There is no spin–orbit coupling, and no vibration or temperature. Neighbours are listed out to 2.30 Å, or to 1.22 times the nearest one's distance if that is more.", "known_errors": "Against measured intrinsic, I2 and single Shockley faults in 20 semiconductors, the median error was 10% (6 mJ/m²) in r²SCAN, 11% in HSE06, 18% in PBEsol and 29% in LDA. r²SCAN missed by a factor of 1.7 to 4.6 in ZnO, where it was low, and in GaN, InN, BeO, ZnS and ZnSe, where it was high. Other stackings' energies weren't checked. Cells half as long again moved 14 faults' energies by 1.2 mJ/m² (0.5%) on average, and at most by 9 (2.5%). The effect of strain or of carriers hasn't been checked against measurements.", "fault_energy_mJ_per_m2": {"r2SCAN": 8.2, "HSE06": -2.7, "PBEsol": -10.1, "LDA": -8.4}, "agreement": "The methods disagree on the sign. They span 18.3, or 249% of their mean size.", "at_the_fault_r2SCAN": {"energy_for_each_cell_of_the_plane_meV": 4.2, "area_of_that_cell_ang2": 8.22, "on_the_coarser_mesh_mJ_per_m2": 9.1, "expansion_along_the_normal_ang": 0.018, "layers_by_cubic_or_hexagonal_stacking": "ccccccccchhccccccccc", "nearest_inequivalent_atoms": [{"element": "C", "height_ang": -5.35, "stacking": "cubic", "neighbours_ang": "4 Si at 1.886", "bader_charge_e": -2.87}, {"element": "Si", "height_ang": -4.73, "stacking": "cubic", "neighbours_ang": "4 C at 1.886", "bader_charge_e": 2.89}, {"element": "C", "height_ang": -2.84, "stacking": "cubic", "neighbours_ang": "4 Si at 1.887", "bader_charge_e": -2.87}, {"element": "Si", "height_ang": -2.21, "stacking": "hexagonal", "neighbours_ang": "3 C at 1.887, 1 C at 1.894", "bader_charge_e": 2.89}, {"element": "C", "height_ang": -0.31, "stacking": "hexagonal", "neighbours_ang": "3 Si at 1.887, 1 Si at 1.894", "bader_charge_e": -2.87}, {"element": "Si", "height_ang": 0.32, "stacking": "hexagonal", "neighbours_ang": "3 C at 1.887, 1 C at 1.893", "bader_charge_e": 2.89}, {"element": "C", "height_ang": 2.21, "stacking": "hexagonal", "neighbours_ang": "3 Si at 1.886, 1 Si at 1.893", "bader_charge_e": -2.86}, {"element": "Si", "height_ang": 2.84, "stacking": "cubic", "neighbours_ang": "4 C at 1.886", "bader_charge_e": 2.9}, {"element": "C", "height_ang": 4.72, "stacking": "cubic", "neighbours_ang": "4 Si at 1.887", "bader_charge_e": -2.87}, {"element": "Si", "height_ang": 5.35, "stacking": "cubic", "neighbours_ang": "4 C at 1.887", "bader_charge_e": 2.89}]}, "perfect_crystal_r2SCAN": {"space_group": "F-43m (216)", "unstrained_cell_to_which_the_indices_refer": {"a_ang": 4.356, "b_ang": 4.356, "c_ang": 4.356, "alpha": 90.0, "beta": 90.0, "gamma": 90.0}, "bulk_modulus_at_fixed_shape_and_sites_GPa": 227, "unstrained_gap_eV": 1.72, "atoms": [{"element": "C", "neighbours_ang": "4 Si at 1.886", "bader_charge_e": -2.87}, {"element": "Si", "neighbours_ang": "4 C at 1.886", "bader_charge_e": 2.89}]}, "structure_r2SCAN": {"space_group": "P3m1 (156)", "cell_ang": [[3.08, 0.0, 0.0], [1.54, 2.668, 0.0], [0.0, 0.0, 50.321]], "atoms_ang": ["Si 0.000 0.000 -0.009", "C 0.000 0.000 1.878", "Si 3.080 1.779 2.506", "C 3.080 1.779 4.393", "Si 1.540 0.889 5.021", "C 1.540 0.889 6.908", "Si 0.000 0.000 7.536", "C 0.000 0.000 9.423", "Si 3.080 1.779 10.052", "C 3.080 1.779 11.938", "Si 1.540 0.889 12.567", "C 1.540 0.889 14.453", "Si 0.000 0.000 15.082", "C 0.000 0.000 16.969", "Si 3.080 1.779 17.596", "C 3.080 1.779 19.484", "Si 1.540 0.889 20.110", "C 1.540 0.889 21.999", "Si 0.000 0.000 22.629", "C 0.000 0.000 24.523", "Si 1.540 0.889 25.154", "C 1.540 0.889 27.047", "Si 0.000 0.000 27.675", "C 0.000 0.000 29.561", "Si 3.080 1.779 30.191", "C 3.080 1.779 32.078", "Si 1.540 0.889 32.706", "C 1.540 0.889 34.593", "Si 0.000 0.000 35.222", "C 0.000 0.000 37.108", "Si 3.080 1.779 37.737", "C 3.080 1.779 39.624", "Si 1.540 0.889 40.252", "C 1.540 0.889 42.139", "Si 0.000 0.000 42.767", "C 0.000 0.000 44.654", "Si 3.080 1.779 45.282", "C 3.080 1.779 47.169", "Si 1.540 0.889 47.797", "C 1.540 0.889 49.684"]}, "notes_on_the_results": {"doubts": ["In HSE06 the DFT code warned of excitonic_instability. That is a numerical caution on a cell with little or no gap, and not a finding."]}, "run_times": ["r²SCAN relaxation of the perfect crystal, in the DFT code (2 atoms): 8 s on 8 vCPUs (AMD EPYC).", "r²SCAN relaxation of a fault, with single points of it and of the perfect crystal, in the DFT code (40 atoms): 318 s on 16 vCPUs (AMD EPYC).", "HSE06 single points on r²SCAN's structures, in the DFT code (40 atoms): 719 s on 16 vCPUs (AMD EPYC).", "PBEsol search for the perfect crystal's volume, in the DFT code (2 atoms): 3 s on 8 vCPUs (AMD EPYC).", "PBEsol single points on r²SCAN's structures, in the DFT code (40 atoms): 351 s on 16 vCPUs (Intel Xeon 6975P-C).", "LDA search for the perfect crystal's volume, in the DFT code (2 atoms): 4 s on 8 vCPUs (AMD EPYC).", "LDA single points on r²SCAN's structures, in the DFT code (40 atoms): 338 s on 16 vCPUs (Intel Xeon 6975P-C)."]}